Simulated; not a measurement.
{"material": "amorphous Zr₀.₇Hf₀.₃O₁.₂₂N₀.₅₂ on 4H-SiC", "family": "amorphous insulators on GaN and silicon carbide", "design": {"channel": "4H-SiC", "host": "Zr", "guest": "Hf", "share": 0.3, "nitrogen": 0.3}, "what": "one periodic stack of amorphous Zr₀.₇Hf₀.₃O₁.₂₂N₀.₅₂ and 4H-SiC(0001), with two interfaces", "formula": "Hf11Zr25C120H24N22O51Si120", "method": "Quenched from the melt with the learned potential PET-MAD, and partly relaxed in r²SCAN with the channel's inner planes held. The barriers use this stack's line-up, HSE06 edges for the channel, and dielectric-dependent PBE0 edges for the vibrating glass. The channel is two mirrored halves, whose backs are capped with hydrogen and face each other across a gap.", "check_against_measurements": {"summary": "Barriers for holes were compared with 18 photoemission values from three groups, mostly of simple oxides on GaN. A change of insulator within one group's values was 0.63 eV off, against 1.03 eV for predicting no change, but among the metal oxides alone it was hardly better than predicting no change. Barriers for electrons failed the same check (1.6 eV off, no better than no change), and oxynitrides, the interface's own dipole and the other properties are unchecked.", "properties": {"barrier for holes": {"bar": "missed, with an error in a change of 0.63 eV, where 0.5 was allowed and predicting no change gives 1.03", "least_change_taken_as_resolved": "0.65 eV"}}, "failed": {"barrier for electrons": "an error in a change of 1.63 eV, against a bar of 0.50 and 1.60 for predicting no change"}}, "known_limit": "Against 12 measured cases on GaN and SiC, ten of this method's conduction edges were within about 0.8 eV, as often high as low. MgO's was about 3 eV too low, and that of an oxide of Al and Ti 1.5 eV too high. So a change in the barrier for electrons between insulators was no better than predicting none.", "caveats": ["By our own rule, a cell is partly crystallised if its cations' strongest Bragg peak is over half a perfect crystal's. Glassy ones have 0.15 to 0.4 of it, and some lie between.", "The hybrid's gaps of these glasses can miss those of real films by about 2 eV either way. Silica's is 9.9 eV against a measured 8.9 (Afanas'ev and Stesmans, 2000), and MgO's barriers on GaN are 2.3 eV for holes and 0.1 for electrons, against a measured 1.2 and 2.8 (Supardan and colleagues, 2019)."], "quench_ps": 13.8, "partly_crystallised": false, "strongest_bragg_peak_of_the_cations": 0.359, "barriers_ev": {"electrons": -0.103, "holes": 0.795}, "r2scan_gap_at_one_k_point_ev": 1.804, "largest_force_left_ev_angstrom": 0.048, "structure_from_learned_potential": {"lattice_angstrom": [[9.228, 5.328, 0.0], [-9.228, 5.328, 0.0], [0.0, 0.0, 43.727]], "sites_fractional": [["Si", 0.9972, 0.501, 0.6277], ["Si", 0.1671, 0.8342, 0.6272], ["Si", 0.0001, 0.0025, 0.6266], ["Si", 0.1653, 0.3345, 0.627], ["Si", 0.3295, 0.666, 0.6267], ["Si", 0.3302, 0.1659, 0.6277], ["Si", 0.5011, 0.4998, 0.6262], ["Si", 0.661, 0.83, 0.6255], ["Si", 0.4978, 0.0015, 0.6273], ["Si", 0.6659, 0.3324, 0.6268], ["Si", 0.8322, 0.6702, 0.6254], ["Si", 0.8311, 0.1659, 0.6277], ["C", 0.1639, 0.6657, 0.6125], ["C", 0.3321, 0.0011, 0.6121], ["C", 0.1653, 0.1689, 0.6126], ["C", 0.3323, 0.4998, 0.6128], ["C", 0.4958, 0.8329, 0.6127], ["C", 0.4992, 0.332, 0.613], ["C", 0.6647, 0.6664, 0.6114], ["C", 0.8311, 0.9992, 0.6128], ["C", 0.6665, 0.1668, 0.6125], ["C", 0.8316, 0.5009, 0.6125], ["C", 0.0007, 0.8363, 0.6127], ["C", 0.9984, 0.3337, 0.6133], ["Si", 0.1662, 0.6664, 0.5693], ["Si", 0.3332, 0.0003, 0.5694], ["Si", 0.1664, 0.167, 0.5693], ["Si", 0.3328, 0.4998, 0.5693], ["Si", 0.4988, 0.8332, 0.5693], ["Si", 0.4998, 0.3327, 0.5694], ["Si", 0.6662, 0.6665, 0.5686], ["Si", 0.8331, 0.0002, 0.5693], ["Si", 0.6667, 0.1668, 0.5693], ["Si", 0.8331, 0.4999, 0.5692], ["Si", 0.0005, 0.8342, 0.5692], ["Si", 0.9997, 0.3334, 0.5696], ["C", 0.1667, 0.5, 0.5549], ["C", 0.3333, 0.8333, 0.5549], ["C", 0.1667, 1.0, 0.5549], ["C", 0.3333, 0.3333, 0.5549], ["C", 0.5, 0.6667, 0.5549], ["C", 0.5, 0.1667, 0.5549], ["C", 0.6667, 0.5, 0.5549], ["C", 0.8333, 0.8333, 0.5549], ["C", 0.6667, 1.0, 0.5549], ["C", 0.8333, 0.3333, 0.5549], ["C", 0.0, 0.6667, 0.5549], ["C", 0.0, 0.1667, 0.5549], ["Si", 0.1667, 0.5, 0.5115], ["Si", 0.3333, 0.8333, 0.5115], ["Si", 0.1667, 1.0, 0.5115], ["Si", 0.3333, 0.3333, 0.5115], ["Si", 0.5, 0.6667, 0.5115], ["Si", 0.5, 0.1667, 0.5115], ["Si", 0.6667, 0.5, 0.5115], ["Si", 0.8333, 0.8333, 0.5115], ["Si", 0.6667, 1.0, 0.5115], ["Si", 0.8333, 0.3333, 0.5115], ["Si", 0.0, 0.6667, 0.5115], ["Si", 0.0, 0.1667, 0.5115], ["C", 0.1667, 0.6667, 0.4971], ["C", 0.3333, 0.0, 0.4971], ["C", 0.1667, 0.1667, 0.4971], ["C", 0.3333, 0.5, 0.4971], ["C", 0.5, 0.8333, 0.4971], ["C", 0.5, 0.3333, 0.4971], ["C", 0.6667, 0.6667, 0.4971], ["C", 0.8333, 0.0, 0.4971], ["C", 0.6667, 0.1667, 0.4971], ["C", 0.8333, 0.5, 0.4971], ["C", 0.0, 0.8333, 0.4971], ["C", 0.0, 0.3333, 0.4971], ["Si", 0.1667, 0.6667, 0.454], ["Si", 0.3333, 0.0, 0.454], ["Si", 0.1667, 0.1667, 0.454], ["Si", 0.3333, 0.5, 0.454], ["Si", 0.5, 0.8333, 0.454], ["Si", 0.5, 0.3333, 0.454], ["Si", 0.6667, 0.6667, 0.454], ["Si", 0.8333, 0.0, 0.454], ["Si", 0.6667, 0.1667, 0.454], ["Si", 0.8333, 0.5, 0.454], ["Si", 0.0, 0.8333, 0.454], ["Si", 0.0, 0.3333, 0.454], ["C", 1.0, 0.5, 0.4397], ["C", 0.1667, 0.8333, 0.4397], ["C", 0.0, 0.0, 0.4397], ["C", 0.1667, 0.3333, 0.4397], ["C", 0.3333, 0.6667, 0.4397], ["C", 0.3333, 0.1667, 0.4397], ["C", 0.5, 0.5, 0.4397], ["C", 0.6667, 0.8333, 0.4397], ["C", 0.5, 1.0, 0.4397], ["C", 0.6667, 0.3333, 0.4397], ["C", 0.8333, 0.6667, 0.4397], ["C", 0.8333, 0.1667, 0.4397], ["Si", 1.0, 0.5, 0.3964], ["Si", 0.1667, 0.8333, 0.3964], ["Si", 0.0, 0.0, 0.3964], ["Si", 0.1667, 0.3333, 0.3964], ["Si", 0.3333, 0.6667, 0.3964], ["Si", 0.3333, 0.1667, 0.3964], ["Si", 0.5, 0.5, 0.3964], ["Si", 0.6667, 0.8333, 0.3964], ["Si", 0.5, 1.0, 0.3964], ["Si", 0.6667, 0.3333, 0.3964], ["Si", 0.8333, 0.6667, 0.3964], ["Si", 0.8333, 0.1667, 0.3964], ["C", 0.1667, 0.6667, 0.382], ["C", 0.3333, 0.0, 0.382], ["C", 0.1667, 0.1667, 0.382], ["C", 0.3333, 0.5, 0.382], ["C", 0.5, 0.8333, 0.382], ["C", 0.5, 0.3333, 0.382], ["C", 0.6667, 0.6667, 0.382], ["C", 0.8333, 0.0, 0.382], ["C", 0.6667, 0.1667, 0.382], ["C", 0.8333, 0.5, 0.382], ["C", 0.0, 0.8333, 0.382], ["C", 0.0, 0.3333, 0.382], ["H", 0.1667, 0.6667, 0.3575], ["H", 0.3333, 0.0, 0.3575], ["H", 0.1667, 0.1667, 0.3575], ["H", 0.3333, 0.5, 0.3575], ["H", 0.5, 0.8333, 0.3575], ["H", 0.5, 0.3333, 0.3575], ["H", 0.6667, 0.6667, 0.3575], ["H", 0.8333, 0.0, 0.3575], ["H", 0.6667, 0.1667, 0.3575], ["H", 0.8333, 0.5, 0.3575], ["H", 0.0, 0.8333, 0.3575], ["H", 0.0, 0.3333, 0.3575], ["Si", 0.0003, 0.4997, 0.0001], ["Si", 0.1619, 0.833, 0.9977], ["Si", 0.0016, 0.0026, 0.0007], ["Si", 0.1669, 0.3385, 0.9989], ["Si", 0.3365, 0.6691, 0.0005], ["Si", 0.3361, 0.1728, 0.9991], ["Si", 0.4995, 0.5042, 0.9994], ["Si", 0.6727, 0.838, 0.0002], ["Si", 0.4997, 0.0028, 0.0079], ["Si", 0.6658, 0.3372, 0.9999], ["Si", 0.8313, 0.6675, 0.0], ["Si", 0.8318, 0.1665, 0.9989], ["C", 0.1677, 0.669, 0.0133], ["C", 0.3306, 0.0004, 0.0135], ["C", 0.1685, 0.1709, 0.0137], ["C", 0.3333, 0.5026, 0.0147], ["C", 0.5035, 0.8366, 0.0141], ["C", 0.5012, 0.3373, 0.0144], ["C", 0.6664, 0.6696, 0.0145], ["C", 0.8351, 0.0031, 0.0146], ["C", 0.6668, 0.1704, 0.0145], ["C", 0.834, 0.5008, 0.014], ["C", 0.9992, 0.8344, 0.0144], ["C", 0.9981, 0.3332, 0.014], ["Si", 0.1662, 0.6666, 0.0571], ["Si", 0.3319, 0.9999, 0.058], ["Si", 0.1672, 0.1681, 0.0572], ["Si", 0.3329, 0.4998, 0.0575], ["Si", 0.5006, 0.8331, 0.0584], ["Si", 0.5001, 0.3345, 0.0574], ["Si", 0.6669, 0.6672, 0.0575], ["Si", 0.8342, 0.0005, 0.0576], ["Si", 0.6674, 0.1681, 0.0584], ["Si", 0.8334, 0.5002, 0.0575], ["Si", 0.9997, 0.8332, 0.0574], ["Si", 0.9999, 0.3332, 0.0573], ["C", 0.1667, 0.5, 0.0719], ["C", 0.3333, 0.8333, 0.0719], ["C", 0.1667, 1.0, 0.0719], ["C", 0.3333, 0.3333, 0.0719], ["C", 0.5, 0.6667, 0.0719], ["C", 0.5, 0.1667, 0.0719], ["C", 0.6667, 0.5, 0.0719], ["C", 0.8333, 0.8333, 0.0719], ["C", 0.6667, 1.0, 0.0719], ["C", 0.8333, 0.3333, 0.0719], ["C", 0.0, 0.6667, 0.0719], ["C", 0.0, 0.1667, 0.0719], ["Si", 0.1667, 0.5, 0.1152], ["Si", 0.3333, 0.8333, 0.1152], ["Si", 0.1667, 1.0, 0.1152], ["Si", 0.3333, 0.3333, 0.1152], ["Si", 0.5, 0.6667, 0.1152], ["Si", 0.5, 0.1667, 0.1152], ["Si", 0.6667, 0.5, 0.1152], ["Si", 0.8333, 0.8333, 0.1152], ["Si", 0.6667, 1.0, 0.1152], ["Si", 0.8333, 0.3333, 0.1152], ["Si", 0.0, 0.6667, 0.1152], ["Si", 0.0, 0.1667, 0.1152], ["C", 0.1667, 0.6667, 0.1296], ["C", 0.3333, 0.0, 0.1296], ["C", 0.1667, 0.1667, 0.1296], ["C", 0.3333, 0.5, 0.1296], ["C", 0.5, 0.8333, 0.1296], ["C", 0.5, 0.3333, 0.1296], ["C", 0.6667, 0.6667, 0.1296], ["C", 0.8333, 0.0, 0.1296], ["C", 0.6667, 0.1667, 0.1296], ["C", 0.8333, 0.5, 0.1296], ["C", 0.0, 0.8333, 0.1296], ["C", 0.0, 0.3333, 0.1296], ["Si", 0.1667, 0.6667, 0.1728], ["Si", 0.3333, 0.0, 0.1728], ["Si", 0.1667, 0.1667, 0.1728], ["Si", 0.3333, 0.5, 0.1728], ["Si", 0.5, 0.8333, 0.1728], ["Si", 0.5, 0.3333, 0.1728], ["Si", 0.6667, 0.6667, 0.1728], ["Si", 0.8333, 0.0, 0.1728], ["Si", 0.6667, 0.1667, 0.1728], ["Si", 0.8333, 0.5, 0.1728], ["Si", 0.0, 0.8333, 0.1728], ["Si", 0.0, 0.3333, 0.1728], ["C", 1.0, 0.5, 0.187], ["C", 0.1667, 0.8333, 0.187], ["C", 0.0, 0.0, 0.187], ["C", 0.1667, 0.3333, 0.187], ["C", 0.3333, 0.6667, 0.187], ["C", 0.3333, 0.1667, 0.187], ["C", 0.5, 0.5, 0.187], ["C", 0.6667, 0.8333, 0.187], ["C", 0.5, 1.0, 0.187], ["C", 0.6667, 0.3333, 0.187], ["C", 0.8333, 0.6667, 0.187], ["C", 0.8333, 0.1667, 0.187], ["Si", 1.0, 0.5, 0.2303], ["Si", 0.1667, 0.8333, 0.2303], ["Si", 0.0, 0.0, 0.2303], ["Si", 0.1667, 0.3333, 0.2303], ["Si", 0.3333, 0.6667, 0.2303], ["Si", 0.3333, 0.1667, 0.2303], ["Si", 0.5, 0.5, 0.2303], ["Si", 0.6667, 0.8333, 0.2303], ["Si", 0.5, 1.0, 0.2303], ["Si", 0.6667, 0.3333, 0.2303], ["Si", 0.8333, 0.6667, 0.2303], ["Si", 0.8333, 0.1667, 0.2303], ["C", 0.1667, 0.6667, 0.2447], ["C", 0.3333, 0.0, 0.2447], ["C", 0.1667, 0.1667, 0.2447], ["C", 0.3333, 0.5, 0.2447], ["C", 0.5, 0.8333, 0.2447], ["C", 0.5, 0.3333, 0.2447], ["C", 0.6667, 0.6667, 0.2447], ["C", 0.8333, 0.0, 0.2447], ["C", 0.6667, 0.1667, 0.2447], ["C", 0.8333, 0.5, 0.2447], ["C", 0.0, 0.8333, 0.2447], ["C", 0.0, 0.3333, 0.2447], ["H", 0.1667, 0.6667, 0.2692], ["H", 0.3333, 0.0, 0.2692], ["H", 0.1667, 0.1667, 0.2692], ["H", 0.3333, 0.5, 0.2692], ["H", 0.5, 0.8333, 0.2692], ["H", 0.5, 0.3333, 0.2692], ["H", 0.6667, 0.6667, 0.2692], ["H", 0.8333, 0.0, 0.2692], ["H", 0.6667, 0.1667, 0.2692], ["H", 0.8333, 0.5, 0.2692], ["H", 0.0, 0.8333, 0.2692], ["H", 0.0, 0.3333, 0.2692], ["O", 0.0082, 0.5046, 0.9614], ["Zr", 0.1577, 0.6746, 0.695], ["O", 0.8289, 0.6577, 0.963], ["N", 0.6624, 0.8385, 0.7766], ["O", 0.0512, 0.4767, 0.772], ["O", 0.4926, 0.0066, 0.7795], ["O", 0.3544, 0.6763, 0.9631], ["Zr", 0.174, 0.142, 0.805], ["Hf", 0.9386, 0.7916, 0.8134], ["O", 0.6765, 0.3354, 0.6652], ["Zr", 0.8504, 0.0171, 0.9315], ["Zr", 0.2604, 0.5067, 0.7631], ["Zr", 0.1236, 0.7939, 0.8723], ["O", 0.0028, 0.0056, 0.963], ["O", 0.1527, 0.3997, 0.8964], ["N", 0.1352, 0.6532, 0.9027], ["O", 0.9887, 0.9761, 0.7815], ["O", 0.4885, 0.5121, 0.7785], ["O", 0.3264, 0.3515, 0.7221], ["O", 0.8267, 0.6723, 0.6628], ["O", 0.8446, 0.456, 0.9034], ["Hf", 0.8403, 0.0179, 0.7592], ["O", 0.6462, 0.6264, 0.8321], ["Zr", 0.464, 0.2944, 0.7477], ["N", 0.5019, 0.5104, 0.9606], ["O", 0.049, 0.078, 0.9071], ["N", 0.9807, 0.6461, 0.7231], ["Zr", 0.5036, 0.3522, 0.9346], ["Zr", 0.8114, 0.9585, 0.6899], ["O", 0.115, 0.8074, 0.7818], ["Zr", 0.1727, 0.1672, 0.6968], ["N", 0.377, 0.2183, 0.7893], ["O", 0.497, 0.1588, 0.7205], ["N", 0.8129, 0.1564, 0.9606], ["N", 0.1602, 0.3137, 0.7881], ["O", 0.8303, 0.3488, 0.7195], ["N", 0.7226, 0.8506, 0.8994], ["Zr", 0.9779, 0.6573, 0.9341], ["Zr", 0.9857, 0.32, 0.809], ["Hf", 0.6287, 0.1919, 0.8054], ["Hf", 0.249, 0.5821, 0.8661], ["N", 0.1742, 0.8284, 0.666], ["N", 0.8324, 0.1634, 0.6678], ["O", 0.5928, 0.8942, 0.8425], ["N", 0.8359, 0.8493, 0.7272], ["N", 0.8268, 0.1484, 0.899], ["O", 0.6515, 0.3249, 0.769], ["O", 0.6833, 0.0079, 0.7235], ["Zr", 0.6533, 0.156, 0.6945], ["O", 0.6567, 0.4963, 0.7257], ["O", 0.0172, 0.173, 0.8417], ["Zr", 0.0256, 0.8444, 0.7427], ["O", 0.6628, 0.3325, 0.9621], ["O", 0.3451, 0.2662, 0.9014], ["O", 0.3253, 0.8349, 0.7213], ["Zr", 0.5267, 0.7301, 0.8154], ["O", 0.9619, 0.7887, 0.9026], ["Hf", 0.4883, 0.8511, 0.7489], ["Zr", 0.8439, 0.4372, 0.8558], ["O", 0.6571, 0.8224, 0.663], ["O", 0.0424, 0.4564, 0.8469], ["O", 0.9799, 0.155, 0.7197], ["O", 0.3207, 0.6526, 0.6649], ["Zr", 0.7656, 0.7102, 0.8752], ["N", 0.9906, 0.4992, 0.6676], ["O", 0.3835, 0.6392, 0.905], ["Zr", 0.9885, 0.3337, 0.6951], ["O", 0.8094, 0.1626, 0.7835], ["N", 0.3419, 0.1736, 0.9604], ["N", 0.5041, 0.0167, 0.6661], ["N", 0.3111, 0.1581, 0.6664], ["O", 0.3024, 0.2367, 0.8454], ["Zr", 0.1799, 0.0195, 0.9347], ["O", 0.7696, 0.2003, 0.8404], ["O", 0.9971, 0.0124, 0.665], ["N", 0.146, 0.8353, 0.9588], ["Hf", 0.1597, 0.237, 0.8788], ["N", 0.3647, 0.5282, 0.8379], ["Zr", 0.3801, 0.5324, 0.6931], ["O", 0.1456, 0.9347, 0.8308], ["Hf", 0.7894, 0.0271, 0.8598], ["O", 0.8305, 0.6592, 0.7759], ["O", 0.5043, 0.505, 0.6635], ["O", 0.4474, 0.0551, 0.8342], ["Hf", 0.4727, 0.4214, 0.8213], ["O", 0.5701, 0.2156, 0.9055], ["Zr", 0.8664, 0.4852, 0.7615], ["Zr", 0.765, 0.2599, 0.9259], ["O", 0.2647, 0.9882, 0.893], ["O", 0.616, 0.5519, 0.9038], ["Hf", 0.6589, 0.6708, 0.7494], ["O", 0.679, 0.8442, 0.9624], ["N", 0.4783, 0.6643, 0.7287], ["O", 0.6029, 0.3399, 0.8419], ["O", 0.2644, 0.7593, 0.8439], ["Hf", 0.3275, 0.0009, 0.6917], ["Zr", 0.8073, 0.5242, 0.6917], ["Zr", 0.1968, 0.5306, 0.9346], ["O", 0.1656, 0.361, 0.962], ["Hf", 0.3046, 0.8798, 0.8052], ["O", 0.1654, 0.3387, 0.6662], ["Zr", 0.4314, 0.1619, 0.8706], ["Zr", 0.5584, 0.6826, 0.9294], ["N", 0.1906, 0.0269, 0.7245], ["O", 0.1803, 0.4975, 0.7171], ["N", 0.3536, 0.7157, 0.7847], ["O", 0.8611, 0.8865, 0.8427], ["O", 0.8399, 0.4124, 0.8071], ["N", 0.9168, 0.6542, 0.8489]]}, "structure_after_r2scan": {"lattice_angstrom": [[9.228, 5.328, 0.0], [-9.228, 5.328, 0.0], [0.0, 0.0, 43.727]], "sites_fractional": [["Si", 0.9982, 0.4993, 0.6277], ["Si", 0.1678, 0.8317, 0.6273], ["Si", 0.0003, 0.0002, 0.6264], ["Si", 0.1664, 0.3325, 0.6268], ["Si", 0.3308, 0.6639, 0.6265], ["Si", 0.33, 0.1636, 0.6277], ["Si", 0.502, 0.4981, 0.6259], ["Si", 0.6618, 0.8282, 0.6254], ["Si", 0.499, 0.0002, 0.627], ["Si", 0.6664, 0.3308, 0.6267], ["Si", 0.8325, 0.6682, 0.6255], ["Si", 0.8316, 0.1636, 0.6277], ["C", 0.165, 0.6639, 0.6124], ["C", 0.3324, 0.9992, 0.6121], ["C", 0.1654, 0.1668, 0.6124], ["C", 0.3333, 0.4982, 0.6126], ["C", 0.4968, 0.8314, 0.6126], ["C", 0.4993, 0.3301, 0.613], ["C", 0.6656, 0.665, 0.6113], ["C", 0.8315, 0.9973, 0.6126], ["C", 0.6674, 0.1659, 0.6123], ["C", 0.8322, 0.4995, 0.6126], ["C", 0.0012, 0.8342, 0.6127], ["C", 0.9992, 0.3321, 0.6133], ["Si", 0.1663, 0.6661, 0.5693], ["Si", 0.3332, 0.9999, 0.5694], ["Si", 0.1664, 0.1667, 0.5692], ["Si", 0.333, 0.4995, 0.5692], ["Si", 0.4989, 0.833, 0.5693], ["Si", 0.4998, 0.3322, 0.5695], ["Si", 0.6664, 0.6662, 0.5687], ["Si", 0.8331, 0.9998, 0.5693], ["Si", 0.6669, 0.1666, 0.5693], ["Si", 0.8332, 0.4997, 0.5693], ["Si", 0.0006, 0.8338, 0.5693], ["Si", 0.9998, 0.3331, 0.5696], ["C", 0.1667, 0.5, 0.5549], ["C", 0.3333, 0.8333, 0.5549], ["C", 0.1667, 1.0, 0.5549], ["C", 0.3333, 0.3333, 0.5549], ["C", 0.5, 0.6667, 0.5549], ["C", 0.5, 0.1667, 0.5549], ["C", 0.6667, 0.5, 0.5549], ["C", 0.8333, 0.8333, 0.5549], ["C", 0.6667, 1.0, 0.5549], ["C", 0.8333, 0.3333, 0.5549], ["C", 0.0, 0.6667, 0.5549], ["C", 0.0, 0.1667, 0.5549], ["Si", 0.1667, 0.5, 0.5115], ["Si", 0.3333, 0.8333, 0.5115], ["Si", 0.1667, 1.0, 0.5115], ["Si", 0.3333, 0.3333, 0.5115], ["Si", 0.5, 0.6667, 0.5115], ["Si", 0.5, 0.1667, 0.5115], ["Si", 0.6667, 0.5, 0.5115], ["Si", 0.8333, 0.8333, 0.5115], ["Si", 0.6667, 1.0, 0.5115], ["Si", 0.8333, 0.3333, 0.5115], ["Si", 0.0, 0.6667, 0.5115], ["Si", 0.0, 0.1667, 0.5115], ["C", 0.1667, 0.6667, 0.4971], ["C", 0.3333, 0.0, 0.4971], ["C", 0.1667, 0.1667, 0.4971], ["C", 0.3333, 0.5, 0.4971], ["C", 0.5, 0.8333, 0.4971], ["C", 0.5, 0.3333, 0.4971], ["C", 0.6667, 0.6667, 0.4971], ["C", 0.8333, 0.0, 0.4971], ["C", 0.6667, 0.1667, 0.4971], ["C", 0.8333, 0.5, 0.4971], ["C", 0.0, 0.8333, 0.4971], ["C", 0.0, 0.3333, 0.4971], ["Si", 0.1667, 0.6667, 0.454], ["Si", 0.3333, 0.0, 0.454], ["Si", 0.1667, 0.1667, 0.454], ["Si", 0.3333, 0.5, 0.454], ["Si", 0.5, 0.8333, 0.454], ["Si", 0.5, 0.3333, 0.454], ["Si", 0.6667, 0.6667, 0.454], ["Si", 0.8333, 0.0, 0.454], ["Si", 0.6667, 0.1667, 0.454], ["Si", 0.8333, 0.5, 0.454], ["Si", 0.0, 0.8333, 0.454], ["Si", 0.0, 0.3333, 0.454], ["C", 1.0, 0.5, 0.4397], ["C", 0.1667, 0.8333, 0.4397], ["C", 0.0, 0.0, 0.4397], ["C", 0.1667, 0.3333, 0.4397], ["C", 0.3333, 0.6667, 0.4397], ["C", 0.3333, 0.1667, 0.4397], ["C", 0.5, 0.5, 0.4397], ["C", 0.6667, 0.8333, 0.4397], ["C", 0.5, 1.0, 0.4397], ["C", 0.6667, 0.3333, 0.4397], ["C", 0.8333, 0.6667, 0.4397], ["C", 0.8333, 0.1667, 0.4397], ["Si", 1.0, 0.5, 0.3964], ["Si", 0.1667, 0.8333, 0.3964], ["Si", 0.0, 0.0, 0.3964], ["Si", 0.1667, 0.3333, 0.3964], ["Si", 0.3333, 0.6667, 0.3964], ["Si", 0.3333, 0.1667, 0.3964], ["Si", 0.5, 0.5, 0.3964], ["Si", 0.6667, 0.8333, 0.3964], ["Si", 0.5, 1.0, 0.3964], ["Si", 0.6667, 0.3333, 0.3964], ["Si", 0.8333, 0.6667, 0.3964], ["Si", 0.8333, 0.1667, 0.3964], ["C", 0.1667, 0.6667, 0.382], ["C", 0.3333, 0.0, 0.382], ["C", 0.1667, 0.1667, 0.382], ["C", 0.3333, 0.5, 0.382], ["C", 0.5, 0.8333, 0.382], ["C", 0.5, 0.3333, 0.382], ["C", 0.6667, 0.6667, 0.382], ["C", 0.8333, 0.0, 0.382], ["C", 0.6667, 0.1667, 0.382], ["C", 0.8333, 0.5, 0.382], ["C", 0.0, 0.8333, 0.382], ["C", 0.0, 0.3333, 0.382], ["H", 0.1667, 0.6667, 0.3575], ["H", 0.3333, 0.0, 0.3575], ["H", 0.1667, 0.1667, 0.3575], ["H", 0.3333, 0.5, 0.3575], ["H", 0.5, 0.8333, 0.3575], ["H", 0.5, 0.3333, 0.3575], ["H", 0.6667, 0.6667, 0.3575], ["H", 0.8333, 0.0, 0.3575], ["H", 0.6667, 0.1667, 0.3575], ["H", 0.8333, 0.5, 0.3575], ["H", 0.0, 0.8333, 0.3575], ["H", 0.0, 0.3333, 0.3575], ["Si", 0.0012, 0.4984, 0.0], ["Si", 0.1621, 0.8315, 0.9975], ["Si", 0.002, 0.0013, 0.0006], ["Si", 0.1666, 0.3367, 0.9989], ["Si", 0.3362, 0.6674, 0.0003], ["Si", 0.336, 0.1707, 0.9991], ["Si", 0.4994, 0.5023, 0.9991], ["Si", 0.6726, 0.8363, 0.0001], ["Si", 0.4999, 0.0015, 0.0075], ["Si", 0.6662, 0.3355, 0.9999], ["Si", 0.8318, 0.6664, 0.9998], ["Si", 0.8316, 0.1646, 0.9988], ["C", 0.168, 0.6678, 0.0134], ["C", 0.3309, 0.9989, 0.0136], ["C", 0.1685, 0.1696, 0.0137], ["C", 0.3335, 0.5011, 0.0147], ["C", 0.5032, 0.8352, 0.0141], ["C", 0.5013, 0.3358, 0.0143], ["C", 0.6666, 0.668, 0.0143], ["C", 0.8353, 0.0016, 0.0146], ["C", 0.6668, 0.1689, 0.0146], ["C", 0.8346, 0.4998, 0.014], ["C", 0.9993, 0.8333, 0.0144], ["C", 0.9981, 0.3319, 0.014], ["Si", 0.1662, 0.6664, 0.057], ["Si", 0.332, 0.9995, 0.0579], ["Si", 0.1672, 0.168, 0.057], ["Si", 0.3329, 0.4995, 0.0574], ["Si", 0.5006, 0.8329, 0.0583], ["Si", 0.5, 0.3342, 0.0573], ["Si", 0.667, 0.6669, 0.0573], ["Si", 0.8343, 0.0002, 0.0575], ["Si", 0.6672, 0.1677, 0.0583], ["Si", 0.8335, 0.5, 0.0573], ["Si", 0.9996, 0.8328, 0.0572], ["Si", 0.9998, 0.3328, 0.0571], ["C", 0.1667, 0.5, 0.0719], ["C", 0.3333, 0.8333, 0.0719], ["C", 0.1667, 1.0, 0.0719], ["C", 0.3333, 0.3333, 0.0719], ["C", 0.5, 0.6667, 0.0719], ["C", 0.5, 0.1667, 0.0719], ["C", 0.6667, 0.5, 0.0719], ["C", 0.8333, 0.8333, 0.0719], ["C", 0.6667, 1.0, 0.0719], ["C", 0.8333, 0.3333, 0.0719], ["C", 0.0, 0.6667, 0.0719], ["C", 0.0, 0.1667, 0.0719], ["Si", 0.1667, 0.5, 0.1152], ["Si", 0.3333, 0.8333, 0.1152], ["Si", 0.1667, 1.0, 0.1152], ["Si", 0.3333, 0.3333, 0.1152], ["Si", 0.5, 0.6667, 0.1152], ["Si", 0.5, 0.1667, 0.1152], ["Si", 0.6667, 0.5, 0.1152], ["Si", 0.8333, 0.8333, 0.1152], ["Si", 0.6667, 1.0, 0.1152], ["Si", 0.8333, 0.3333, 0.1152], ["Si", 0.0, 0.6667, 0.1152], ["Si", 0.0, 0.1667, 0.1152], ["C", 0.1667, 0.6667, 0.1296], ["C", 0.3333, 0.0, 0.1296], ["C", 0.1667, 0.1667, 0.1296], ["C", 0.3333, 0.5, 0.1296], ["C", 0.5, 0.8333, 0.1296], ["C", 0.5, 0.3333, 0.1296], ["C", 0.6667, 0.6667, 0.1296], ["C", 0.8333, 0.0, 0.1296], ["C", 0.6667, 0.1667, 0.1296], ["C", 0.8333, 0.5, 0.1296], ["C", 0.0, 0.8333, 0.1296], ["C", 0.0, 0.3333, 0.1296], ["Si", 0.1667, 0.6667, 0.1728], ["Si", 0.3333, 0.0, 0.1728], ["Si", 0.1667, 0.1667, 0.1728], ["Si", 0.3333, 0.5, 0.1728], ["Si", 0.5, 0.8333, 0.1728], ["Si", 0.5, 0.3333, 0.1728], ["Si", 0.6667, 0.6667, 0.1728], ["Si", 0.8333, 0.0, 0.1728], ["Si", 0.6667, 0.1667, 0.1728], ["Si", 0.8333, 0.5, 0.1728], ["Si", 0.0, 0.8333, 0.1728], ["Si", 0.0, 0.3333, 0.1728], ["C", 1.0, 0.5, 0.187], ["C", 0.1667, 0.8333, 0.187], ["C", 0.0, 0.0, 0.187], ["C", 0.1667, 0.3333, 0.187], ["C", 0.3333, 0.6667, 0.187], ["C", 0.3333, 0.1667, 0.187], ["C", 0.5, 0.5, 0.187], ["C", 0.6667, 0.8333, 0.187], ["C", 0.5, 1.0, 0.187], ["C", 0.6667, 0.3333, 0.187], ["C", 0.8333, 0.6667, 0.187], ["C", 0.8333, 0.1667, 0.187], ["Si", 1.0, 0.5, 0.2303], ["Si", 0.1667, 0.8333, 0.2303], ["Si", 0.0, 0.0, 0.2303], ["Si", 0.1667, 0.3333, 0.2303], ["Si", 0.3333, 0.6667, 0.2303], ["Si", 0.3333, 0.1667, 0.2303], ["Si", 0.5, 0.5, 0.2303], ["Si", 0.6667, 0.8333, 0.2303], ["Si", 0.5, 1.0, 0.2303], ["Si", 0.6667, 0.3333, 0.2303], ["Si", 0.8333, 0.6667, 0.2303], ["Si", 0.8333, 0.1667, 0.2303], ["C", 0.1667, 0.6667, 0.2447], ["C", 0.3333, 0.0, 0.2447], ["C", 0.1667, 0.1667, 0.2447], ["C", 0.3333, 0.5, 0.2447], ["C", 0.5, 0.8333, 0.2447], ["C", 0.5, 0.3333, 0.2447], ["C", 0.6667, 0.6667, 0.2447], ["C", 0.8333, 0.0, 0.2447], ["C", 0.6667, 0.1667, 0.2447], ["C", 0.8333, 0.5, 0.2447], ["C", 0.0, 0.8333, 0.2447], ["C", 0.0, 0.3333, 0.2447], ["H", 0.1667, 0.6667, 0.2692], ["H", 0.3333, 0.0, 0.2692], ["H", 0.1667, 0.1667, 0.2692], ["H", 0.3333, 0.5, 0.2692], ["H", 0.5, 0.8333, 0.2692], ["H", 0.5, 0.3333, 0.2692], ["H", 0.6667, 0.6667, 0.2692], ["H", 0.8333, 0.0, 0.2692], ["H", 0.6667, 0.1667, 0.2692], ["H", 0.8333, 0.5, 0.2692], ["H", 0.0, 0.8333, 0.2692], ["H", 0.0, 0.3333, 0.2692], ["O", 0.0107, 0.5026, 0.9615], ["Zr", 0.1609, 0.6708, 0.6949], ["O", 0.8292, 0.656, 0.9628], ["N", 0.6674, 0.8337, 0.7759], ["O", 0.0545, 0.4684, 0.7718], ["O", 0.4957, 0.9997, 0.7795], ["O", 0.3544, 0.6745, 0.963], ["Zr", 0.1784, 0.1349, 0.8047], ["Hf", 0.9384, 0.7837, 0.8135], ["O", 0.6781, 0.3323, 0.665], ["Zr", 0.8521, 0.0139, 0.9318], ["Zr", 0.2631, 0.4997, 0.763], ["Zr", 0.1257, 0.7883, 0.8722], ["O", 0.0053, 0.0046, 0.9629], ["O", 0.159, 0.3956, 0.8962], ["N", 0.1355, 0.6463, 0.9029], ["O", 0.9913, 0.9695, 0.7814], ["O", 0.4935, 0.5062, 0.7785], ["O", 0.3304, 0.3479, 0.722], ["O", 0.8283, 0.67, 0.6629], ["O", 0.8415, 0.4506, 0.9038], ["Hf", 0.846, 0.0143, 0.759], ["O", 0.6523, 0.6194, 0.8315], ["Zr", 0.4689, 0.2904, 0.7477], ["N", 0.5017, 0.506, 0.9603], ["O", 0.0496, 0.0732, 0.9065], ["N", 0.9829, 0.64, 0.7228], ["Zr", 0.5033, 0.3473, 0.9347], ["Zr", 0.8134, 0.9517, 0.6898], ["O", 0.1207, 0.8024, 0.7816], ["Zr", 0.1748, 0.1643, 0.6973], ["N", 0.3831, 0.2128, 0.7894], ["O", 0.4995, 0.1539, 0.7204], ["N", 0.8109, 0.1513, 0.9605], ["N", 0.1637, 0.306, 0.788], ["O", 0.8328, 0.3443, 0.7191], ["N", 0.726, 0.8454, 0.8997], ["Zr", 0.9771, 0.6505, 0.9341], ["Zr", 0.9871, 0.3123, 0.809], ["Hf", 0.63, 0.1843, 0.8056], ["Hf", 0.2549, 0.5769, 0.8657], ["N", 0.1769, 0.8243, 0.6661], ["N", 0.8341, 0.1594, 0.6676], ["O", 0.5962, 0.8885, 0.8419], ["N", 0.8394, 0.8436, 0.7268], ["N", 0.8254, 0.1424, 0.8991], ["O", 0.6556, 0.3173, 0.769], ["O", 0.6855, 0.0016, 0.7232], ["Zr", 0.6558, 0.1517, 0.6944], ["O", 0.6598, 0.4897, 0.7256], ["O", 0.0187, 0.1649, 0.8416], ["Zr", 0.0293, 0.838, 0.7427], ["O", 0.6626, 0.3298, 0.9622], ["O", 0.3458, 0.2589, 0.9014], ["O", 0.3289, 0.832, 0.7209], ["Zr", 0.5359, 0.7249, 0.815], ["O", 0.9666, 0.7844, 0.9027], ["Hf", 0.4918, 0.8463, 0.7485], ["Zr", 0.8487, 0.4309, 0.8558], ["O", 0.658, 0.82, 0.6628], ["O", 0.0464, 0.4482, 0.8469], ["O", 0.9811, 0.1492, 0.7192], ["O", 0.3224, 0.649, 0.6646], ["Zr", 0.7686, 0.7038, 0.8755], ["N", 0.9923, 0.4966, 0.6676], ["O", 0.3859, 0.6349, 0.9051], ["Zr", 0.9906, 0.3295, 0.6945], ["O", 0.8135, 0.1568, 0.7832], ["N", 0.3412, 0.1695, 0.9603], ["N", 0.507, 0.0154, 0.6659], ["N", 0.3111, 0.1539, 0.6665], ["O", 0.305, 0.2296, 0.8453], ["Zr", 0.1809, 0.0155, 0.9344], ["O", 0.7732, 0.193, 0.8399], ["O", 0.9981, 0.0095, 0.6647], ["N", 0.1469, 0.8327, 0.9585], ["Hf", 0.1628, 0.2319, 0.8784], ["N", 0.3712, 0.524, 0.838], ["Zr", 0.3833, 0.5293, 0.6926], ["O", 0.1444, 0.9266, 0.831], ["Hf", 0.7924, 0.0209, 0.8599], ["O", 0.8364, 0.6541, 0.7752], ["O", 0.5068, 0.502, 0.6632], ["O", 0.4494, 0.0469, 0.8344], ["Hf", 0.4758, 0.415, 0.8214], ["O", 0.5676, 0.2064, 0.9063], ["Zr", 0.8694, 0.4772, 0.7614], ["Zr", 0.7633, 0.2543, 0.9258], ["O", 0.2668, 0.9816, 0.8931], ["O", 0.6159, 0.5473, 0.9038], ["Hf", 0.6619, 0.6648, 0.7491], ["O", 0.6793, 0.8419, 0.9624], ["N", 0.481, 0.6588, 0.7287], ["O", 0.6059, 0.3327, 0.8426], ["O", 0.263, 0.75, 0.844], ["Hf", 0.3301, 0.998, 0.6913], ["Zr", 0.8098, 0.521, 0.6913], ["Zr", 0.1993, 0.5264, 0.9344], ["O", 0.1653, 0.3564, 0.962], ["Hf", 0.3086, 0.8708, 0.8052], ["O", 0.1678, 0.3357, 0.6659], ["Zr", 0.4333, 0.155, 0.8705], ["Zr", 0.5607, 0.6799, 0.9294], ["N", 0.1937, 0.0228, 0.7243], ["O", 0.1833, 0.4933, 0.7168], ["N", 0.3586, 0.7093, 0.7847], ["O", 0.8597, 0.8773, 0.8429], ["O", 0.8438, 0.4061, 0.8073], ["N", 0.9189, 0.6471, 0.8489]]}, "definitions": "The barrier for holes is the channel's valence edge less the insulator's, and that for electrons is the insulator's conduction edge less the channel's. By our own rule, the glass's valence edge passes over one filled level for every 20 anions, which in oxides usually puts it 0.2 to 0.7 eV under the highest, and with nitrogen can put it further. Its conduction edge passes over up to as many empty levels that are spread over fewer than ten atoms.", "run_times": ["r²SCAN and HSE06 on the channel's crystal (8 atoms): 8 s on 16 vCPUs (Intel Xeon).", "melt, quench and vibrations of the glass with PET-MAD, 6 runs (101 atoms): 1,932 to 2,300 s each on 4 vCPUs (AMD EPYC).", "r²SCAN relaxation of the glass in the DFT code, 6 runs (101 atoms): 90 to 422 s each on 16 vCPUs (AMD EPYC, Intel Xeon).", "levels of the glass in the DFT code, once with HSE06 and twice with dielectric-dependent PBE0, 6 runs (101 atoms): 323 to 860 s each on 16 vCPUs (AMD EPYC, Intel Xeon).", "melt and quench of the insulator on the channel with PET-MAD, 10 runs (277 atoms): 632 to 1,728 s each on 16 vCPUs (AMD EPYC, Intel Xeon).", "r²SCAN relaxation of the stack in the DFT code, 10 runs (373 atoms): 204 to 708 s each on 16 vCPUs (AMD EPYC, Intel Xeon)."]}